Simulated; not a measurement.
{"formula": "Ca5CrN5", "space_group": "C2/m", "property": "band gap", "method": {"name": "HSE06, without phonons or spin–orbit coupling, but for the values that name the coupling", "program": "dft", "known_error": "In our tests on eight compounds of Cr, Fe, Co or Ni without moments, HSE06's gap was always wider than the measured one, by 0.5 to 2.3 eV, about as much as it lay above plain r²SCAN's."}, "notes": ["HSE06's band edges were sought on its k-mesh, at points where the ground state's bands lie at or near their edges, and where its own levels pointed to a narrower gap. So a place that symmetry doesn't fix is usually taken from those bands, and is only rough.", "Coordinates of k are in the reciprocal axes of the conventional cell."], "caution": "The crystal's structure or ground state is in some doubt; see the notes after the results.", "structure": {"cell": {"a": 9.488, "b": 10.662, "c": 8.393, "beta": 110.95}, "sites": [["Ca", "4i", 0.0768, 0, 0.1954], ["Ca", "4i", 0.3351, 0, 0.0071], ["Ca", "4i", 0.3923, 0, 0.6109], ["Ca", "8j", 0.1724, 0.2722, 0.7578], ["Cr", "4g", 0, 0.2436, 0], ["N", "4i", 0.3399, 0, 0.315], ["N", "8j", 0.0745, 0.3372, 0.1796], ["N", "8j", 0.1365, 0.1455, 0.9791]], "relaxed_in": "r²SCAN", "starting_structure": "a guess, made by putting other elements into another crystal's structure, and relaxing or resizing it with learned potentials"}, "values": {"band_gap_eV": 0.59, "gap_type": "indirect", "valence_top_at": "zone-boundary point k = (0.5, 0.5, −0.5)", "conduction_bottom_at": "near k = (0, 0.58, 0)", "least_direct_gap_eV": 0.77, "least_direct_gap_at": "near k = (0.16, 0.6, −0.09)", "band_gap_with_spin_orbit_eV": 0.59}, "ground_state": {"method": "r²SCAN", "program": "dft", "energy_above_hull_meV_per_atom": 24, "band_gap_eV": 0.32, "magnetic_order": "none"}, "notes_on_the_results": {"notes": ["Spin–orbit coupling doesn't change the gap in r²SCAN on this structure, and so is taken not to change HSE06's.", "The remaining notes are on the crystal's structure and ground state.", "Another structure of this formula, one built by analogy with a form of Ca₅VN₅, in space group Pbcm, lies 15 meV per atom below the crystal."]}, "run_times": {"this_property": ["HSE06 single point with band energies (22 atoms, 45 k-points, bands at 10 k-points): 31 s on 32 vCPUs (AMD EPYC).", "HSE06 single point (22 atoms, 45 k-points): 20 s on 32 vCPUs (AMD EPYC).", "r²SCAN+SOC single point with band energies (22 atoms, 45 k-points, with a search for the band edges over many further k-points): 44 s on 16 vCPUs (AMD EPYC).", "Together these used 39 vCPU-minutes.", "Of these, the runs added for a study of the band edges with spin–orbit coupling (methods run: r²SCAN+SOC) used 12 vCPU-minutes.", "A calculation may also rest on runs that weren't added for it."]}}